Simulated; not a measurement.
{"formula": "VTe4", "space_group": "P4/nbm", "property": "relaxed structure and formation energy", "method": {"name": "r²SCAN+rVV10", "program": "dft", "known_error": "On layered crystals in our tests, it missed measured formation enthalpies by 0.08 eV per atom and volumes by 1.9% on average. Its competing phases and elements may have used any of our builds. Put on one zero, their energies agreed within 0.13 meV per atom in nine of ten, but about one magnetic run in fifty ended in another state."}, "notes": ["A learned potential took the relaxation's first steps, and DFT finished it. No distortion of lower symmetry was looked for, except any that an order of spins or orbitals brings, so the crystal may be unstable against one.", "The values with spin–orbit coupling rest on a further run, with no atom moved and the spins started along c. All the others leave it out.", "The hull is built from a list of measured and predicted phases of these elements, in the same method. Most of those were relaxed by a learned potential and then loosely by DFT, which in a few left the potential's cell as it was.", "In our tests the cohesive energies of 22 transition metals missed by 0.4 eV per atom on average, and a compound carries its elements' errors in proportion.", "The states at the Fermi level are averaged over about 0.1 eV.", "The formation energy is relative to bcc V and trigonal Te.", "r²SCAN+rVV10 can give a metal moments that are too large, or that the real one lacks, and can choose the wrong order."], "caution": "Some of these results are doubtful; see the notes after them.", "values": {"formation_energy_eV_per_atom": -0.216, "energy_above_hull_meV_per_atom": 112, "cohesive_energy_eV_per_atom": 3.21, "band_gap_eV": 0.0, "states_at_fermi_level_per_eV_per_atom": 0.2, "unenhanced_sommerfeld_coefficient_mJ_per_K2_per_mol_of_atoms": 0.47, "density_g_per_cm3": 6.57, "volume_Å3_per_atom": 28.38, "magnetic_order": "antiferromagnetic", "kind_of_order_is_decided_in_this_method": false, "net_moment_μB_per_formula_unit": 0.0, "formation_energy_with_spin_orbit_eV_per_atom": -0.213, "band_gap_with_spin_orbit_eV": 0.0, "states_at_fermi_level_with_spin_orbit_per_eV_per_atom": 0.2, "dimensions_of_bonding": 2, "is_polar": false, "nearest_neighbours_Å": {"Te–Te": 2.86, "V–Te": 2.88}, "neighbours": {"V": "8 Te at 2.88 Å [VTe₈ square antiprism]", "Te": "5 Te (1 at 2.86 and 4 at 3.33 Å) and 2 V at 2.88 Å"}, "lowest_mixture_of_other_formulas": [{"formula": "VTe2", "space_group": "Pa-3", "share_of_atoms": 0.6, "formation_energy_eV_per_atom": -0.547, "structure_is_by_analogy": true}, {"formula": "Te", "share_of_atoms": 0.4}], "energy_above_that_mixture_meV_per_atom": 112}, "structure": {"origin_choice": 2, "cell": {"a": 6.281, "c": 7.194}, "sites": [["V", "2a", 0.25, 0.25, 0], ["Te", "8m", 0.0892, 0.9108, 0.2293]], "relaxed_in": "r²SCAN+rVV10", "before_relaxation": {"source": "a calculated one from the Alexandria database", "space_group": "P4/nbm", "origin_choice": 2, "cell": {"a": 6.311, "c": 7.65}, "sites": [["V", "2a", 0.25, 0.25, 0], ["Te", "8m", 0.087, 0.913, 0.2129]]}}, "notes_on_the_results": {"notes": ["Through its 8 Te, V shares edges with 4 V.", "The strongest bonds, judged by their lengths, form layers, and the shortest contact between those is Te–Te at 4.20 Å.", "Another structure of this formula, one built by analogy in space group P4/mcc, lies 25 meV per atom below the crystal. That structure has a formation energy of −0.240 eV per atom and 28.8 Å³ per atom, and is listed with 10 atoms in its primitive cell. On its own mesh of k-points, that structure's gap is zero in r²SCAN+rVV10 (a full calculation may find another magnetic order, and a gap that differs by about 1 eV).", "The magnetic order is undecided, since the lowest states are too close to rank with confidence.", "Its electrons could fill whole bands, but these overlap the next by at least 0.95 eV."]}, "run_times": {"relaxation_and_ground_state": ["The learned potential PET-OMat, first guess at the structure, which DFT may not use (10 atoms): 13 s on 4 vCPUs (AMD EPYC).", "r²SCAN+rVV10 single point, 4 runs (10 atoms): from 10 s (150 k-points, light settings) to 22 s (150 k-points, spin-polarised, light settings) on 4 vCPUs (AMD EPYC), summing to 61 s.", "r²SCAN+rVV10 single point, 10 runs (spin-polarised, light settings): from 8 s (10 atoms, 192 k-points) to 40 s (40 atoms, 64 k-points) on 16 vCPUs (AMD EPYC), summing to 2.7 min.", "r²SCAN+rVV10 relaxation, 5 runs (spin-polarised): from 10 s (10 atoms, 150 k-points, 2 steps) to 49 s (20 atoms, 196 k-points, 4 steps) on 16 vCPUs (AMD EPYC), summing to 2.1 min.", "r²SCAN+rVV10 single point with band energies (20 atoms, 196 k-points, bands at 63 k-points, spin-polarised): 58 s on 16 vCPUs (AMD EPYC).", "r²SCAN+rVV10 single point with density of states (20 atoms, 36 k-points, 288-point k-mesh for the density of states, spin-polarised): 30 s on 16 vCPUs (AMD EPYC).", "r²SCAN+rVV10+SOC single point with density of states (20 atoms, 36 k-points, 288-point k-mesh for the density of states): 91 s on 16 vCPUs (AMD EPYC).", "Together these used 2.2 vCPU-hours."]}}